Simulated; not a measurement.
{"formula": "BaNi2Sn2", "space_group": "P4/nmm", "property": "optical response and colour of a metal", "method": {"name": "r²SCAN", "program": "dft", "known_error": "In our tests on 21 metals, its reflectance near 633 nm missed the measured one by 4 percentage points in the median, but by 19 to 28 in copper, TiN and AuAl₂, and in an earlier test by 38 in VN."}, "notes": ["The spectrum is that of independent particles, without local fields or spin–orbit coupling. The free electrons' damping isn't calculated, but taken as 0.1 eV. The transitions between bands are smeared by 0.1 eV, and their lifetimes, which would smooth peaks and dips, are left out.", "A reflectance is a flat surface's at normal incidence, and the colour is that of its mirror reflection in daylight. They and ε are means over polarisations. The film is free-standing and has that mean ε, and the sunlight is AM1.5G. The sphere is far smaller than the wavelength, and a value for a range is a mean over photon energy. The dip is the lowest clear local minimum from 390 to 750 nm, and its place is only rough.", "The lowest plasmon is taken as the first energy at which ε₁ rises through zero with an ε₂ under 2, or under 5 if that zero is sharp. The strongest peak of energy loss can lie far higher. Over 8 eV ε₁ often grazes zero, so the plasmon can be many eV wide, and another zero could have counted. Its energy hasn't been tested against measurement."], "caution": "The crystal's structure or ground state is in some doubt; see the notes after the results.", "values": {"unscreened_plasma_energy_of_free_electrons_eV": 3.88, "least_unscreened_plasma_energy_over_polarisations_eV": 2.78, "polarisation_of_plasmon_and_onset": "across c", "lowest_plasmon_eV": 11.56, "interband_onset_eV": null, "reflectance_percent": {"450 nm": 37, "550 nm": 44, "633 nm": 53, "650 nm": 54}, "permittivity_at_633_nm": {"ε1": -4.0, "ε2": 10}, "dip_in_reflectance": {"wavelength_nm": 400, "reflectance_percent": 31}, "interband_ε2": {"0.5 eV": 77, "0.75 eV": 46, "1 eV": 30, "1.25 eV": 22, "1.5 eV": 16, "2 eV": 10, "3 eV": 6.9, "5 eV": 6.0}, "plasmonic_quality_−ε1/ε2_at_633_nm": 0.38, "colour_CIELAB": {"L*": 73, "a*": 3, "b*": 9, "C*": 10}, "sunlight_absorbed_by_an_opaque_piece_percent": 42, "daylight_through_a_10_nm_film_percent": 42, "width_of_hyperbolic_range_eV": 0.0, "absorption_of_a_small_sphere_in_water_um2_per_um3": {"400 to 700 nm": 26, "700 to 1350 nm": 7.0}, "mean_interband_ε2_from_800_to_2500_nm": 36}, "structure": {"origin_choice": 2, "cell": {"a": 4.591, "c": 10.522}, "sites": [["Ba", "2c", 0.25, 0.25, 0.2441], ["Ni", "2a", 0.75, 0.25, 0], ["Ni", "2c", 0.25, 0.25, 0.6249], ["Sn", "2b", 0.75, 0.25, 0.5], ["Sn", "2c", 0.25, 0.25, 0.8869]], "relaxed_in": "r²SCAN", "starting_structure": "a calculated one from the Open Quantum Materials Database"}, "ground_state": {"method": "r²SCAN", "program": "dft", "energy_above_hull_meV_per_atom": 86, "magnetic_order": "none"}, "notes_on_the_results": {"notes": ["The free electrons' plasma energy is 3.88 eV (4.3 across c and 2.8 along c). The plasmon is given for light polarised across c, where the crystal conducts best. That polarisation's ε₁ first rises through zero at 2.87 eV, but with an ε₂ of 7.7 that is too damped to count as a plasmon. The lowest zero that is sharp, or has little loss, is the plasmon at 11.56 eV.", "Up to 8 eV, the mean ε₂ of the transitions between bands has a local peak of 10 at 3.9 eV. For light polarised across c, the ε₂ of the transitions between bands is already over 1 at 0.3 eV, the lowest energy that is looked at, so no onset is given. A clear window, in which it stays under 1 just above the plasmon, is looked for only where the plasmon lies under 5 eV.", "At 633 nm, depending on the polarisation, it reflects 54% across c and 51% along c, a contrast of 3 points.", "Between 0.5 and 5 eV, a small sphere of it in water absorbs with its most prominent peak at 2.76 eV, where its cross-section for each volume is 32 μm² per μm³ and ε is −1.0 + 7.9i for the polarisation that absorbs most. By 5 eV that cross-section has risen further, to 66. The sphere's plasmon needs ε₁ near −3.5 and a small ε₂.", "From 3.51 eV to 4.15 eV, ε₁ is negative for one polarisation and positive for another, and that is the widest of several such stretches. But to count as hyperbolic it has to be larger in size than ε₂ in both, and no such range is 0.05 eV wide. Within that stretch it comes nearest at 4.06 eV, where ε is −1.1 + 8.7i across c and 1.4 + 11i along c.", "The remaining notes are on the crystal's structure and ground state.", "Another structure of this formula, one built by analogy with a form of BaNi₂Si₂, in space group Cmcm, lies 50 meV per atom below the crystal."]}, "run_times": {"this_property": ["r²SCAN single point with independent-particle optics (10 atoms, 256 k-points, 128-point k-mesh for the optics, 171 bands, k·p interpolation between the k-points): 2.8 min on 4 vCPUs (Intel Xeon)."]}}